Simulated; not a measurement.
{"formula": "CaSiO3", "space_group": "P-1", "property": "Seebeck coefficient against doping and temperature", "of": {"carriers": "electrons"}, "method": {"name": "Boltzmann equation at a constant relaxation time, on HSE06's bands with spin–orbit coupling, as our own script fitted them to its levels and r²SCAN's", "program": "The DFT code and BoltzTraP2 26.3.1", "known_error": "In our only tests with gaps over 1 eV in r²SCAN, on three oxides and TiCoSb, whose gaps reach 2.2 eV, it fell short of all 14 measured coefficients, typically by a third. Our checks add no k-points between the lines that a note describes, so a value can occasionally be off by several times what they show, above all where many bands cross near an edge, as in a supercell."}, "notes": ["Each mass is that of one parabolic band with as many electrons and the same conductivity or Seebeck coefficient.", "The values without an axis are for grains of all orientations side by side. In so low a symmetry the axes are the conductivity's principal ones, which are found anew at each doping and temperature.", "While one sign of carrier conducts, the coefficient depends on how the relaxation time changes with energy, and not on its length. The second set of values has scattering in proportion to the density of states, which in doped crystals missed measurements by more, nearly always falling short, and sometimes had the wrong sign.", "The highest power factor is sought among the dopings of 10¹⁷ to 10²¹ per cm³ that give the coefficient the carriers' own sign, and leave the Fermi level within 0.5 eV of the gap.", "Doping only moves the Fermi level in the static crystal's bands, which is crude at 10²¹ per cm³. Phonon drag and polarons are left out, and whether the crystal can be so doped or so heated isn't calculated.", "The remaining notes are on the crystal's structure and ground state.", "A real form can lie above another if it is made at high pressure or temperature. DFT can also misrank two forms, as r²SCAN puts rutile above anatase, and hcp Co above bcc.", "The gap in r²SCAN is typically 20 to 30% too narrow, by our tests."], "caution": "Some of these results are doubtful; see the notes after them.", "values": {"net_doping_per_cm3": [1e+18, 1e+19, 1e+20, 1e+21], "seebeck_coefficient_microvolt_per_K": {"300 K": [-401, -211, -67, null], "600 K": [-491, -296, -122, null], "900 K": [-545, -348, -164, null]}, "seebeck_coefficient_with_scattering_by_density_of_states_microvolt_per_K": {"300 K": [-356, -170, -43, null], "600 K": [-444, -250, -85, null], "900 K": [-494, -298, -119, null]}, "seebeck_coefficient_by_axis_microvolt_per_K": {"best conducting": {"300 K": [-402, -211, -68, null], "600 K": [-492, -297, -124, null], "900 K": [-547, -350, -166, null]}, "second": {"300 K": [-401, -211, -67, null], "600 K": [-492, -296, -123, null], "900 K": [-545, -348, -164, null]}, "third": {"300 K": [-401, -210, -67, null], "600 K": [-490, -295, -121, null], "900 K": [-542, -345, -160, null]}}, "conductivity_over_relaxation_time_1e18_per_ohm_m_s": {"300 K": [0.057, 0.56, 5.4, null], "600 K": [0.055, 0.55, 5.3, null], "900 K": [0.053, 0.53, 5.1, null]}, "conductivity_over_relaxation_time_by_axis_1e18_per_ohm_m_s": {"best conducting": {"300 K": [0.06, 0.6, 5.8, null], "600 K": [0.059, 0.58, 5.7, null], "900 K": [0.057, 0.57, 5.5, null]}, "second": {"300 K": [0.057, 0.56, 5.4, null], "600 K": [0.055, 0.55, 5.3, null], "900 K": [0.053, 0.53, 5.1, null]}, "third": {"300 K": [0.054, 0.53, 5.0, null], "600 K": [0.052, 0.51, 4.9, null], "900 K": [0.049, 0.49, 4.7, null]}}, "fermi_level_above_the_conduction_band_bottom_eV": {"300 K": [-0.06, 0.01, 0.15, null], "600 K": [-0.17, -0.04, 0.14, null], "900 K": [-0.3, -0.12, 0.11, null]}, "conductivity_mass_in_electron_masses": {"300 K": [0.5, 0.5, 0.52, null], "600 K": [0.51, 0.51, 0.53, null], "900 K": [0.53, 0.53, 0.55, null]}, "seebeck_mass_in_electron_masses": {"300 K": [0.49, 0.49, 0.5, null], "600 K": [0.49, 0.49, 0.5, null], "900 K": [0.5, 0.5, 0.5, null]}, "highest_power_factor_over_relaxation_time_1e10_W_per_m_K2_s": {"300 K": 2.9, "600 K": 8.0, "900 K": 14}, "doping_at_that_power_factor_per_cm3": {"300 K": 3e+19, "600 K": 8e+19, "900 K": 1e+20}, "seebeck_coefficient_at_that_power_factor_microvolt_per_K": {"300 K": -133, "600 K": -135, "900 K": -140}, "gap_of_these_bands_eV": 6.59}, "structure": {"cell": {"a": 6.654, "b": 6.696, "c": 9.274, "alpha": 69.76, "beta": 83.46, "gamma": 75.98}, "sites": [["Ca", "2i", 0.074, 0.4217, 0.3353], ["Ca", "2i", 0.2378, 0.2553, 0.0006], ["Ca", "2i", 0.4098, 0.768, 0.3525], ["Si", "2i", 0.0432, 0.0218, 0.6986], ["Si", "2i", 0.2704, 0.7737, 0.9844], ["Si", "2i", 0.3929, 0.6609, 0.7063], ["O", "2i", 0.0428, 0.7306, 0.4037], ["O", "2i", 0.1282, 0.6002, 0.0602], ["O", "2i", 0.1367, 0.0044, 0.8627], ["O", "2i", 0.1394, 0.1107, 0.2641], ["O", "2i", 0.2454, 0.9011, 0.6133], ["O", "2i", 0.2677, 0.471, 0.7432], ["O", "2i", 0.3858, 0.8434, 0.0947], ["O", "2i", 0.4124, 0.3836, 0.4058], ["O", "2i", 0.4537, 0.6899, 0.8648]], "relaxed_in": "r²SCAN", "starting_structure": "a measured one from the Crystallography Open Database"}, "ground_state": {"method": "r²SCAN", "program": "dft", "energy_above_hull_meV_per_atom": 14, "magnetic_order": "none"}, "notes_on_the_results": {"notes": ["The bands are r²SCAN's, corrected by a fit to HSE06's own levels at 37 k-points. Near the edges the fit misses a point that is left out of it by about 1 meV, on average.", "The bands have a gap of 6.59 eV, against a gap of 5.55 eV in r²SCAN with spin–orbit coupling.", "Within 0.3 eV of their bottom, the conduction bands have minima at Γ (one valley).", "The sums count the calculated bands' states within 1.2 eV of the band edges, with BoltzTraP2's limit on the Fermi function's argument (fd._FD_XMAX) set to 60. For the second set, our script finds the mean squared velocity at each energy in bins of 0.005 meV, on up to eight randomly shifted k-meshes.", "BoltzTraP2 interpolated the bands from 1,492 k-points that symmetry leaves distinct, and misses further points near the edges by about 1 meV. The crystal's lattice planes lie up to 8.7 Å apart, so each k-point near a band edge was put on a line of 16 across the zone, at right angles to those planes. As a check, the sums were repeated with lines of half as many, and with a Fourier series that is smoother from one line to the next, each time with other random shifts. That changes the given tables of Seebeck coefficients and conductivities by 1% or less, with a coefficient's size taken as at least 86 μV/K and at most 500.", "A null Seebeck coefficient at one doping is where the Fermi level would lie over 0.5 eV beyond the gap, which wasn't calculated.", "The remaining notes are on the crystal's structure and ground state.", "The crystal lies 14 meV per atom above another structure of this formula, a measured one (COD 9005777) in space group P-1 too but with its atoms arranged differently."]}, "run_times": {"this_property": ["r²SCAN+SOC single point with band energies, 22 runs (30 atoms, 32 k-points): from 26 s (bands at 7 k-points) to 8.4 min (bands at 82 k-points) on 16 vCPUs, summing to 48 min.", "Gaussian-process model of a hybrid's correction to the bands, 3 runs: 2 s each on 4 vCPUs (AMD EPYC), summing to 6 s.", "HSE06+SOC single point with band energies, 4 runs (30 atoms, 12 k-points, light settings): from 82 s (bands at 6 k-points) to 1.9 min (bands at 9 k-points) on 32 vCPUs (AMD EPYC), summing to 6.7 min.", "BoltzTraP2, band interpolation and Boltzmann transport, 3 runs (30 atoms, 18 bands): from 34 s (748 irreducible k-points) to 43 s (1,492 irreducible k-points) on 4 vCPUs (AMD EPYC), summing to 1.9 min.", "BoltzTraP2, band interpolation and search for valleys (30 atoms, 18 bands, 265 irreducible k-points): 3 s on 4 vCPUs (AMD EPYC).", "Together these used 17 vCPU-hours."]}}